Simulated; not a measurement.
{"formula": "CuGeO3", "space_group": "Pmma", "property": "relaxed structure and ground state", "method": {"name": "LDA", "program": "dft", "in_general": "The crystal is relaxed with density functional theory in a plane-wave PAW code, using LDA, the local density approximation, with spin. DFT starts from a learned potential's guess (PET-MAD or PET-OMat) where that lies near the starting structure, and from the starting structure too where the guess goes far. A few collinear magnetic orders are tried wherever a moment survives, and the relaxation keeps the starting symmetry unless such an order lowers it. All this is at 0 K, for perfectly ordered crystals, without zero-point energy, spin–orbit coupling, a Hubbard U or long-range dispersion forces.", "caveats": ["Its PAW files were made for PBE, and in tests two programs' LDA formation energies typically differed by 0.01 eV per atom, and by 0.02 in oxides."]}, "structure": {"cell": {"a": 8.087, "b": 2.938, "c": 4.783}, "sites": [["Cu", "2a", 0, 0, 0], ["Ge", "2f", 0.25, 0.5, 0.4344], ["O", "2e", 0.25, 0, 0.6414], ["O", "4j", 0.0746, 0.5, 0.2194]], "relaxed_in": "LDA", "starting_structure": "a measured one from the Crystallography Open Database", "before_relaxation": {"space_group": "Pmma", "cell": {"a": 8.47, "b": 2.941, "c": 4.81}, "sites": [["Cu", "2a", 0, 0, 0], ["Ge", "2f", 0.25, 0.5, 0.4257], ["O", "2e", 0.25, 0, 0.63], ["O", "4j", 0.0838, 0.5, 0.2187]]}}, "values": {"volume_Å3_per_atom": 11.36, "density_g_per_cm3": 5.38, "formation_energy_eV_per_atom": -1.409, "band_gap_eV": 0.49, "least_direct_gap_eV": 0.71, "magnetic_order": "antiferromagnetic", "net_spin_moment_μB_per_formula_unit": 0.0, "largest_atomic_spin_moment_μB": 0.51}, "measured": ["Measured at an unlisted temperature: a = 8.470 Å, b = 2.941 Å and c = 4.810 Å (Monatshefte für Chemie 98, 1352, 1967; COD 1539510). The relaxed volume is 5.2% smaller. In the measured cell, the relaxed fractional coordinates put every atom within 0.08 Å of its measured place."], "notes_on_the_results": {"notes": ["Relaxed CuGeO₃: space group Pmma, 10 atoms in the primitive cell, 11.36 Å³ per atom, 5.38 g/cm³", "Neighbours: Cu has 6 O (4 at 1.90 and 2 at 2.65 Å) [CuO₄ square, angles 79 to 101°]. Ge has 4 O (2 at 1.75 and 2 at 1.77 Å) [GeO₄ tetrahedron]. O1 has 2 Ge at 1.77 Å (112° apart) and 2 Cu at 2.65 Å. O2 has 1 Ge at 1.75 Å and 2 Cu at 1.90 Å. The shortest Cu–Cu distance is 2.94 Å, Ge–Ge 2.94 Å and Cu–Ge 3.25 Å.", "The strongest bonds, judged by their lengths, form layers, but the longer bonds between those, of which the shortest is Cu–O at 2.65 Å, add up to enough for the network to count as three-dimensional. They wouldn't if all were about 0.1 Å longer, so calling it three-dimensional says little about how firmly the layers hold.", "Formation energy: −1.409 eV per atom, from fcc Cu (space group Fm-3m), Ge (space group Fd-3m) and O₂ molecules.", "Magnetism: antiferromagnetic, with no net moment. Spins are opposed in all of the Cu–Cu pairs at 2.94 Å and in all at 4.04 Å. The spins form alternating (210) layers, 2.4 Å apart. The moments within atomic spheres, whose radii are about 0.4 of each atom's shortest bond and so grow with it, are Cu ±0.51 μB.", "This is the lowest state found from 17 collinear starts. On the structure relaxed from parallel spins, rougher runs with fewer k-points give the states these energies in meV per Cu, by the share of Cu–Cu pairs that are opposed: this order (all at 2.95 Å, all at 4.06 Å and none at 4.76 Å), −56; all at 2.95 Å, all at 4.06 Å and all at 4.76 Å, −55; all at 2.95 Å, half at 4.06 Å and all at 4.76 Å, −53; all at 2.95 Å, half at 4.06 Å and none at 4.76 Å, −52; no moments, 0. With each relaxed and with the full k-points, this state lies 59 meV per Cu below the state without moments. The list leaves out further states, from −51 up. In the list, the state at 0 is a metal.", "Band gap (LDA): 0.49 eV, indirect. The least direct gap is 0.71 eV. That is in the zone of the magnetic cell, which is twice as large as the crystal's primitive cell and folds its bands."]}, "run_times": {"this_calculation": ["LDA single point, 20 runs: from 3 s (10 atoms, 162 k-points, light settings) to 52 s (20 atoms, 84 k-points, spin-polarised, light settings) on 4 vCPUs, summing to 4.6 min.", "LDA single point, 2 runs (40 atoms, spin-polarised, light settings): 7 s (48 k-points) and 8 s (40 k-points) on 16 vCPUs (AMD EPYC).", "LDA relaxation, 11 runs: from 7 s (10 atoms, 800 k-points, 2 steps) to 4.0 min (40 atoms, 40 k-points, spin-polarised, 14 steps) on 16 vCPUs, summing to 12 min.", "LDA single point with band energies, 3 runs (20 atoms, 192 k-points, spin-polarised): from 16 s (bands at 15 k-points) to 60 s (bands at 117 k-points) on 16 vCPUs (AMD EPYC), summing to 98 s.", "Together these used 3.9 vCPU-hours."]}}